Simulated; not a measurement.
{"formula": "Ca2IrInN", "space_group": "P4/mmm", "property": "optical response and colour of a metal", "method": {"name": "r²SCAN", "program": "dft", "known_error": "In our tests on 21 metals, its reflectance near 633 nm missed the measured one by 4 percentage points in the median, but by 19 to 28 in copper, TiN and AuAl₂, and in an earlier test by 38 in VN."}, "notes": ["The spectrum is that of independent particles, without local fields or spin–orbit coupling. The free electrons' damping isn't calculated, but taken as 0.1 eV. The transitions between bands are smeared by 0.1 eV, and their lifetimes, which would smooth peaks and dips, are left out.", "A reflectance is a flat surface's at normal incidence, and the colour is that of its mirror reflection in daylight. They and ε are means over polarisations. The film is free-standing and has that mean ε, and the sunlight is AM1.5G. The sphere is far smaller than the wavelength, and a value for a range is a mean over photon energy. The dip is the lowest clear local minimum from 390 to 750 nm, and its place is only rough.", "The lowest plasmon is taken as the first energy at which ε₁ rises through zero with an ε₂ under 2, or under 5 if that zero is sharp. The strongest peak of energy loss can lie far higher. Over 8 eV ε₁ often grazes zero, so the plasmon can be many eV wide, and another zero could have counted. Its energy hasn't been tested against measurement."], "values": {"unscreened_plasma_energy_of_free_electrons_eV": 5.64, "least_unscreened_plasma_energy_over_polarisations_eV": 5.29, "polarisation_of_plasmon_and_onset": "along c", "lowest_plasmon_eV": 8.65, "interband_onset_eV": null, "reflectance_percent": {"450 nm": 56, "550 nm": 60, "633 nm": 60, "650 nm": 61}, "permittivity_at_633_nm": {"ε1": -10, "ε2": 14}, "dip_in_reflectance": {"wavelength_nm": 500, "reflectance_percent": 50}, "interband_ε2": {"0.5 eV": 20, "0.75 eV": 12, "1 eV": 18, "1.25 eV": 21, "1.5 eV": 20, "2 eV": 13, "3 eV": 6.7, "5 eV": 4.1}, "plasmonic_quality_−ε1/ε2_at_633_nm": 0.75, "colour_CIELAB": {"L*": 81, "a*": 3, "b*": 4, "C*": 5}, "sunlight_absorbed_by_an_opaque_piece_percent": 36, "daylight_through_a_10_nm_film_percent": 39, "width_of_hyperbolic_range_eV": 0.0, "absorption_of_a_small_sphere_in_water_um2_per_um3": {"400 to 700 nm": 25, "700 to 1350 nm": 7.0}, "mean_interband_ε2_from_800_to_2500_nm": 18}, "structure": {"cell": {"a": 5.121, "c": 3.8}, "sites": [["Ca", "2e", 0, 0.5, 0.5], ["Ir", "1a", 0, 0, 0], ["In", "1c", 0.5, 0.5, 0], ["N", "1b", 0, 0, 0.5]], "relaxed_in": "r²SCAN", "starting_structure": "a calculated one from the Alexandria database"}, "ground_state": {"method": "r²SCAN", "program": "dft", "energy_above_hull_meV_per_atom": 83, "magnetic_order": "none"}, "notes_on_the_results": {"notes": ["The free electrons' plasma energy is 5.64 eV (5.3 across c and 6.3 along c). The plasmon is given for light polarised along c, where the crystal conducts best. That polarisation's ε₁ first rises through zero at 5.16 eV, but with an ε₂ of 3.3 that is too damped to count as a plasmon. With such a loss a zero counts only if its width is under a fifth of its energy, and this one's width is 2.86 eV. The lowest zero that is sharp, or has little loss, is the plasmon at 8.65 eV.", "Up to 8 eV, the mean ε₂ of the transitions between bands has local peaks of 22 at 1.3 eV and 8.5 at 2.7 eV. For light polarised along c, the ε₂ of the transitions between bands is already over 1 at 0.3 eV, the lowest energy that is looked at, so no onset is given. A clear window, in which it stays under 1 just above the plasmon, is looked for only where the plasmon lies under 5 eV.", "At 633 nm, by axis, ε is −3.9 + 9.6i across c and −23 + 22i along c. Depending on the polarisation, it reflects 52% across c and 78% along c, a contrast of 26 points.", "Between 0.5 and 5 eV, a small sphere of it in water absorbs with its most prominent peak at 3.71 eV, where its cross-section for each volume is 86 μm² per μm³ and ε is −3.1 + 2.7i for the polarisation that absorbs most. The sphere's plasmon needs ε₁ near −3.5 and a small ε₂.", "From 5.99 eV to 7.10 eV, ε₁ is negative for one polarisation and positive for another, and that is the widest of several such stretches. But to count as hyperbolic it has to be larger in size than ε₂ in both, and no such range is 0.05 eV wide. Within that stretch it comes nearest at 6.52 eV, where ε is −0.72 + 3.4i across c and 0.72 + 3.5i along c."]}, "run_times": {"this_property": ["r²SCAN single point with independent-particle optics (5 atoms, 588 k-points, 294-point k-mesh for the optics, 74 bands, k·p interpolation between the k-points): 41 s on 4 vCPUs (AMD EPYC)."]}}